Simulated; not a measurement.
{"formula": "ZrVRu", "space_group": "Imma", "property": "Mössbauer parameters", "of": {"nucleus": "99Ru"}, "method": {"name": "r²SCAN", "program": "dft", "known_error": "In our tests its isomer shifts missed 11 measured ones by 0.06 mm/s on average, of a range of 1.9."}, "notes": ["The parameters are for atoms at rest. Velocities are for the γ ray of 89.4 keV. The coupling is eQVzz, for the excited level's tabulated quadrupole moment Q of +231 mb (Stone, IAEA, INDC(NDS)-0833, 2021).", "The isomer shift is against Ru metal, from the density at the nucleus by a straight line that is fitted to the measured shifts of 11 sites. Four of those are complex ions, which we calculated in salts of our own choice. We haven't compared this nucleus's calculated couplings with measured ones."], "values": {"sites": {"Ru": {"isomer_shift_mm_per_s": 0.23, "quadrupole_coupling_mm_per_s": -0.71, "Vzz_1e21_V_per_m2": -9.14, "asymmetry": 0.02, "Vzz_axis": "at 71° to its shortest bond (to V)"}}}, "structure": {"cell": {"a": 5.123, "b": 5.481, "c": 6.972}, "sites": [["Zr", "4e", 0, 0.25, 0.6287], ["V", "4c", 0.25, 0.25, 0.25], ["Ru", "4a", 0, 0, 0]], "relaxed_in": "r²SCAN", "starting_structure": "a calculated one from the Alexandria database"}, "ground_state": {"method": "r²SCAN", "program": "dft", "energy_above_hull_meV_per_atom": 55, "magnetic_order": "none"}, "notes_on_the_results": {"notes": ["By Löwdin's projections, Ru's d orbitals hold 7.37 electrons, and dxy + dx²−y² − (dxz + dyz)/2 − dz² is 0.00, with z along the axis of Vzz. These counts move charge from anions to cations, so they compare only between sites with like neighbours, and to about 0.03 electron. A positive imbalance makes Vzz more positive, but uneven p orbitals, which aren't counted, often outweigh it."]}, "run_times": {"this_property": ["r²SCAN single point with electric field gradients (6 atoms, 16×16×16 k-mesh): 15 s on 16 vCPUs (AMD EPYC).", "r²SCAN single point with electric field gradients (6 atoms, 1,944 k-points): 27 s on 4 vCPUs (AMD EPYC).", "r²SCAN single point (6 atoms, 10×10×10 k-mesh): 26 s on 4 vCPUs (Intel Xeon).", "Together these used 7.5 vCPU-minutes."]}}